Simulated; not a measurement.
{"reaction": "[La(OH)3]2 → 2 La(OH)3", "what": "Splitting the dimer of trihydroxolanthanum, in the gas", "ligands": {"OH": "hydroxo"}, "about": "Each species is calculated as one uncharged molecule in vacuum, in its lowest form found, whatever its form in a real solid, liquid or vapour. Molecules are chosen to fill series, and some have never been made.", "series": ["Splitting the dimer of M(OH)3, in the gas", "Splitting the dimer of LaZ3, in the gas"], "method": {"program": "Our DFT code, in Gaussian basis sets, with all electrons and scalar relativity (X2C).", "structures": "Shapes, conformers and spins were searched with the learned potential OrbMol-v2. The lowest few of each spin were then relaxed in PBE0-D3(BJ), which also gave the harmonic vibrations. That used x2c-TZVPPall on C and H, and the energies' basis on other atoms.", "energies": "Single points on those structures, each with a search for lower electronic states, in x2c-TZVPPall (quadruple zeta from K on) with added diffuse functions, and with no counterpoise correction. Open shells are unrestricted, and so is a singlet where that lowers it. Each species has the spin that is lowest in ωB97M-V, which is the main method. ωB97M(2) is a double hybrid.", "CCSD(T)": "On restricted Hartree–Fock orbitals, in x2c-TZVPPall, plus MP2's change on going to x2c-QZVPPall with added diffuse functions. Hf to Hg instead have cc-pwCVTZ-PP and cc-pwCVQZ-PP, with core potentials. The valence is correlated, with any shells just under it, and the rest is frozen. It isn't extrapolated to a complete basis.", "ωB97M-V in PySCF": "A repeat in a second code, PySCF, on the same structures, in def2-TZVPPD, which has core potentials beyond Kr and otherwise no relativity.", "thermal_terms": "An ideal gas at 1 bar, of rigid rotors with PBE0-D3(BJ)'s unscaled harmonic vibrations. The entropy of modes under about 100 cm⁻¹ is damped by Grimme's formula. Only one conformer counts, so entropies and free energies of floppy molecules are rough. All the methods share these terms, and the spin–orbit shift.", "charges_and_bond_orders": "Intrinsic charges and spin populations come from our DFT code's own form of intrinsic atomic orbitals, and bond orders are Wiberg–Mayer indices in similar orbitals.", "spin_orbit_coupling": "Its shift is that of self-consistent two-component PBE0, in a triple-zeta basis with spin–orbit core potentials on heavy atoms. A light degenerate radical has its first-order lowering instead, and a free F, Cl or Br atom has its hydride's shift plus that lowering (an atom's from our DFT code's built-in PBE atom)."}, "check_against_measurements": "This reaction counts as unchecked, as the check had too few cases like it. On 20 measured enthalpies of splitting dimers (halides of Li, Na, K, Al, Ga, In, Sn and Fe, and Al2Me6), ωB97M-V is off by a mean of 5 kJ/mol (3.1%), and passes the marks that were set beforehand.", "check_of_the_search": "Of 139 random reactions that were searched again, with 2.5 times the effort and other random starts, 0 of 263 species and 2 of 32 saddles came out over 4 kJ/mol lower. The largest fall in a barrier was 41 kJ/mol (13%). The reaction enthalpies moved by a mean of 0.1 kJ/mol (0.04%). That leaves out 1 whose repeat hadn't ended.", "products_less_reactants": {"enthalpy_at_298_K_kJ_per_mol": {"ωB97M-V": 218.0, "PBE0-D3(BJ)": 208.8, "r²SCAN-D4": 205.7, "ωB97M(2)": 225.5, "CCSD(T)": 230.4, "ωB97M-V in PySCF": 239.1}, "agreement": "The 6 values agree on its sign. They span 33 kJ/mol, or 15% of ωB97M-V's.", "its_parts_kJ_per_mol": {"ωB97M-V electronic energy": 223.8, "spin–orbit shift": -0.3, "PBE0-D3(BJ) zero-point energy": -4.4, "heating to 298 K": -1.1}, "PBE0-D3(BJ)_entropy_at_298_K_J_per_mol_K": 174, "ωB97M-V_Gibbs_energy_at_1_bar_kJ_per_mol": {"298 K": 166, "500 K": 128, "700 K": 90}, "D3(BJ)_dispersion's_part_of_PBE0's_value_kJ_per_mol": 10.1}, "ceilings_on_the_rate": {"method": "A rough ceiling, as no path was searched: the equilibrium constant, times the rate at which the two products would rejoin if every collision of hard spheres 5 Å across did so, and at most kT/h. A barrier to rejoining, a change of spin or the need to line up makes the real rate lower, perhaps by powers of ten. It's the forward rate alone, in the high-pressure limit, so a small molecule at a reactor's pressure can be far slower, and a surface far faster. The rates aren't checked against measurements, and an error of 10 kJ/mol changes one 8-fold at 300 °C. The methods share their entropies, whose error can be tenfold too, and isn't in the spread.", "200 °C": {"log10_of_the_rate_per_s": {"ωB97M-V": -5.4, "PBE0-D3(BJ)": -4.4, "r²SCAN-D4": -4.0, "ωB97M(2)": -6.2, "CCSD(T)": -6.7}, "spread_across_methods_in_powers_of_ten": 2.7, "in_ωB97M-V": {"set_by": "the products' parting", "ΔH_kJ_per_mol": 215, "log10_of_the_prefactor_of_exp(−ΔH/RT)_per_s": 18.4}}, "300 °C": {"log10_of_the_rate_per_s": {"ωB97M-V": -1.1, "PBE0-D3(BJ)": -0.3, "r²SCAN-D4": 0.0, "ωB97M(2)": -1.8, "CCSD(T)": -2.3}, "spread_across_methods_in_powers_of_ten": 2.2, "in_ωB97M-V": {"set_by": "the products' parting", "ΔH_kJ_per_mol": 214, "log10_of_the_prefactor_of_exp(−ΔH/RT)_per_s": 18.4}}, "400 °C": {"log10_of_the_rate_per_s": {"ωB97M-V": 1.8, "PBE0-D3(BJ)": 2.6, "r²SCAN-D4": 2.8, "ωB97M(2)": 1.3, "CCSD(T)": 0.9}, "spread_across_methods_in_powers_of_ten": 1.9, "in_ωB97M-V": {"set_by": "the products' parting", "ΔH_kJ_per_mol": 212, "log10_of_the_prefactor_of_exp(−ΔH/RT)_per_s": 18.3}}}, "species": [{"species": "[La(OH)3]2", "name": "trihydroxolanthanum dimer", "formula": "H6La2O6", "spin": "singlet", "starts_relaxed": {"by the learned potential": 88, "by DFT, until clearly higher": 4}, "in_PBE0-D3(BJ)": {"bonds_to_the_centre": [{"ligand": "OH", "count": 2, "binds": "bridging", "distances_Å": {"La–O": [2.416, 2.416]}, "sum_of_those_bonds'_orders": 0.99, "ligand's_intrinsic_charge_e": -0.45}, {"ligand": "OH", "count": 4, "distances_Å": {"La–O": 2.146}, "bond_order": 1.01, "relaxed_force_constant_N_per_m": 239, "ligand's_intrinsic_charge_e": -0.44}], "angles_degrees": {"O–La–O": [74, 114, 115, 116]}, "distance_between_the_centres_Å": 3.87, "bond_order_between_the_centres": 0.0, "centre's_charge_e": {"intrinsic": 1.34, "Bader": 2.25}, "dipole_moment_D": 0.02, "highest_filled_level_eV": -7.82, "orbital_gap_eV": 6.93, "zero_point_energy_kJ_per_mol": 192.2, "entropy_at_298_K_J_per_mol_K": 544, "strongest_harmonic_infrared_bands_[cm⁻¹,km/mol]": [[283, 358], [294, 263], [364, 1194], [522, 614], [3969, 348]], "atoms_Å": "La 0.000 0.000 0.000; O 1.982 1.332 0.368; H 2.036 2.160 0.844; O -0.829 -0.853 1.787; H -1.284 -1.213 2.543; O -1.404 0.788 -1.420; H -2.106 1.112 -1.979; La 3.825 0.092 -0.585; O 1.837 -1.227 -0.979; H 1.781 -2.045 -1.473; O 5.186 -0.721 0.862; H 5.862 -1.060 1.443; O 4.704 0.947 -2.347; H 5.192 1.305 -3.083"}}, {"species": "La(OH)3", "name": "trihydroxolanthanum", "formula": "H3LaO3", "spin": "singlet", "starts_relaxed": {"by the learned potential": 32, "by DFT, until clearly higher": 3}, "in_PBE0-D3(BJ)": {"bonds_to_the_centre": [{"ligand": "OH", "count": 3, "distances_Å": {"La–O": 2.148}, "bond_order": 1.01, "relaxed_force_constant_N_per_m": 235, "ligand's_intrinsic_charge_e": -0.44}], "angles_degrees": {"O–La–O": [116]}, "centre's_charge_e": {"intrinsic": 1.33, "Bader": 2.22}, "dipole_moment_D": 1.57, "highest_filled_level_eV": -7.85, "orbital_gap_eV": 6.74, "zero_point_energy_kJ_per_mol": 93.9, "entropy_at_298_K_J_per_mol_K": 359, "strongest_harmonic_infrared_bands_[cm⁻¹,km/mol]": [[282, 452], [377, 30], [395, 392], [518, 623], [3966, 244]], "atoms_Å": "La 0.000 0.000 0.000; O -0.843 0.958 -1.728; H -1.277 1.475 -2.402; O 1.595 1.048 0.985; H 2.199 1.608 1.466; O -1.374 -1.053 1.271; H -2.031 -1.392 1.874"}}], "notes_on_the_results": {"remarks": ["The dimer is bridged by 2 OH."]}, "run_times": ["search over shapes, conformers and spins, with the learned potential OrbMol-v2, 2 runs (7 to 14 atoms): 30 to 231 s each on 4 vCPUs (AMD EPYC).", "PBE0-D3(BJ) relaxations and vibrations, in our DFT code (14 atoms): 1,091 s on 8 vCPUs (AMD EPYC).", "single points in four functionals, with PBE0's charges and bond orders, in our DFT code (14 atoms): 236 s on 8 vCPUs (AMD EPYC).", "PBE0-D3(BJ) relaxations and vibrations, in our DFT code (7 atoms): 497 s on 4 vCPUs (AMD EPYC).", "single points in four functionals, with PBE0's charges and bond orders, in our DFT code (7 atoms): 108 s on 4 vCPUs (AMD EPYC).", "PBE0 single points without and with spin–orbit coupling, in our DFT code (14 atoms): 11 s on 8 vCPUs (AMD EPYC).", "CCSD(T) in a triple-zeta basis, and MP2 in a quadruple-zeta one, in our DFT code (14 atoms): 896 s on 32 vCPUs (Intel Xeon).", "PBE0 single points without and with spin–orbit coupling, in our DFT code (7 atoms): 7 s on 4 vCPUs (AMD EPYC).", "CCSD(T) in a triple-zeta basis, and MP2 in a quadruple-zeta one, in our DFT code (7 atoms): 56 s on 8 vCPUs (AMD EPYC)."]}